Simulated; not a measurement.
{"formula": "Bi6MgO4(PO4)4", "space_group": "P-1", "property": "elastic stiffness", "method": {"name": "r²SCAN, from the stresses under strains of about 1% with the atoms relaxed, at 0 K", "program": "dft", "known_error": "In our tests of r²SCAN on semiconductors and insulators without moments, the bulk modulus was typically 6% from the measured one (167 crystals), and the shear modulus 4%, mostly too high (57)."}, "notes": ["The constants are the independent ones, in Voigt's notation, with x along a and y in the plane of a and b.", "The first three moduli are a polycrystal's, as Hill's means of Reuss's and Voigt's bounds, and they give the sound speeds and the Debye temperature. The hydrostatic bulk modulus is a single crystal's, in the limit of zero pressure. The minimum conductivity is Cahill's estimate of what vibrations alone would carry in the same solid fully disordered, at high temperature, and isn't the crystal's.", "An elastically stable crystal can still have unstable vibrations.", "The values leave out spin–orbit coupling.", "The remaining notes are on the crystal's structure and ground state.", "With spin–orbit coupling a gap in r²SCAN is usually too narrow, so it needn't be nearer the real one than the gap without."], "values": {"bulk_modulus_GPa": 70.4, "shear_modulus_GPa": 38.0, "young_modulus_GPa": 96.6, "poisson_ratio": 0.27, "elastically_stable": true, "elastic_constants_GPa": {"C11": 131, "C12": 38.7, "C13": 41.4, "C22": 154, "C23": 51.7, "C33": 99.0, "C44": 58.6, "C55": 42.6, "C66": 23.8, "C14": 2.3, "C15": -10.2, "C16": -0.1, "C24": -4.4, "C25": -2.0, "C26": -5.9, "C34": 2.5, "C35": -0.7, "C36": 9.9, "C45": 12.0, "C46": 3.9, "C56": 5.7}, "density_g_per_cm3": 6.96, "hydrostatic_bulk_modulus_GPa": 68.8, "bulk_modulus_bounds_GPa": [68.8, 71.9], "shear_modulus_bounds_GPa": [34.2, 41.8], "universal_anisotropy_index": 1.2, "bulk_over_shear_modulus": 1.85, "young_moduli_along_x_y_z_GPa": [109, 119, 69.3], "linear_compressibilities_along_x_y_z_per_TPa": [4.75, 2.91, 6.86], "longitudinal_sound_speed_km_per_s": 4.17, "transverse_sound_speed_km_per_s": 2.34, "mean_sound_speed_km_per_s": 2.6, "debye_temperature_K": 327, "minimum_lattice_thermal_conductivity_W_per_m_K": 0.88}, "structure": {"cell": {"a": 6.863, "b": 7.425, "c": 9.189, "alpha": 106.62, "beta": 95.67, "gamma": 110.24}, "sites": [["Bi", "2i", 0.1823, 0.7138, 0.6843], ["Bi", "2i", 0.342, 0.1398, 0.5048], ["Bi", "2i", 0.4301, 0.7791, 0.0835], ["Mg", "1a", 0, 0, 0], ["P", "2i", 0.0628, 0.2697, 0.7697], ["P", "2i", 0.3494, 0.3938, 0.2395], ["O", "2i", 0.0647, 0.8085, 0.4002], ["O", "2i", 0.0667, 0.8209, 0.1235], ["O", "2i", 0.1302, 0.2263, 0.2248], ["O", "2i", 0.1439, 0.5061, 0.8328], ["O", "2i", 0.2509, 0.2001, 0.7575], ["O", "2i", 0.3105, 0.9281, 0.9096], ["O", "2i", 0.3476, 0.6055, 0.3178], ["O", "2i", 0.3863, 0.3666, 0.0747], ["O", "2i", 0.4492, 0.9734, 0.6342], ["O", "2i", 0.4727, 0.6289, 0.6585]], "relaxed_in": "r²SCAN", "starting_structure": "a calculated one from the Open Quantum Materials Database"}, "ground_state": {"method": "r²SCAN", "program": "dft", "energy_above_hull_meV_per_atom": 4, "magnetic_order": "none"}, "notes_on_the_results": {"notes": ["The remaining notes are on the crystal's structure and ground state.", "Without spin–orbit coupling, a wide gap in r²SCAN of an oxide of Bi is typically within about 10% of the measured edge of absorption."]}, "run_times": {"this_property": ["r²SCAN relaxation in a fixed cell for the elastic constants, 13 runs (31 atoms, 60 k-points): from 28 s (3 steps) to 66 s (7 steps) on 16 vCPUs (AMD EPYC), summing to 11 min."]}}